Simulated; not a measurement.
{"formula": "CuGaAl2", "space_group": "Cmcm", "property": "plasma frequency and Fermi velocity", "method": {"name": "r²SCAN", "program": "The DFT code and BoltzTraP2 26.3.1", "known_error": "In our tests on 28 metals, its plasma frequencies missed the measured ones by 13% in the median and were mostly too high, most of all in the magnets Fe and FeSn, at 1.7 and 2.6 times the measured."}, "notes": ["BoltzTraP2 interpolated the bands from 1876 irreducible k-points. The sums over the Fermi surface are at 300 K, without spin–orbit coupling. The plasma frequency is Drude's, unscreened. All electrons are taken to have one mean free path λ, which isn't calculated. Correlations that make electrons heavier are left out."], "structure": {"cell": {"a": 3.797, "b": 8.852, "c": 7.416}, "sites": [["Cu", "4c", 0, 0.231, 0.25], ["Ga", "4c", 0, 0.9435, 0.25], ["Al", "8f", 0, 0.3563, 0.5529]], "relaxed_in": "r²SCAN", "starting_structure": "a calculated one from the Alexandria database"}, "values": {"plasma_frequency_eV": 8.18, "rms_fermi_velocity_1e5_m_per_s": 10.8, "resistivity_times_mean_free_path_1e-16_ohm_m2": 8.52, "lowest_plasma_frequency_eV": 7.1, "highest_plasma_frequency_eV": 8.73, "resistivity_times_mean_free_path_along_best_axis_1e-16_ohm_m2": 7.73, "resistivity_times_mean_free_path_along_worst_axis_1e-16_ohm_m2": 10.6}, "ground_state": {"method": "r²SCAN", "program": "dft", "energy_above_hull_meV_per_atom": 133, "magnetic_order": "none"}, "notes_on_the_results": {"notes": ["The plasma frequency is 8.73 eV along a, 8.62 along b and 7.10 along c, with a root mean square of 8.18. On their own k-mesh, these sums have 0.34 states per eV and atom at the Fermi level.", "The resistivity times λ is 7.73 × 10⁻¹⁶ Ω m² along a, 7.81 along b and 10.6 along c, with a harmonic mean of 8.52."]}, "run_times": {"this_property": ["r²SCAN single point with band energies (8 atoms, 432 k-points, bands at 124 k-points): 25 s on 4 vCPUs (Intel Xeon).", "r²SCAN single point with band energies, 7 runs (8 atoms, 432 k-points): from 5 s (bands at 320 k-points) to 19 s (bands at 938 k-points) on 16 vCPUs, summing to 91 s.", "BoltzTraP2, band interpolation and Boltzmann transport, 4 runs (8 atoms, 7 bands): from 12 s (124 irreducible k-points) to 25 s (1,876 irreducible k-points) on 4 vCPUs (AMD EPYC), summing to 68 s.", "Together these used 30 vCPU-minutes."]}}